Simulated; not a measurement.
{"material": "Pmmn Ag₃Sn(100) on Cmce Ga(001)", "family": "joints between two conductors", "design": {"substrate": "Ga", "film": "Ag3Sn", "fit": 1}, "method": "One abrupt interface between two stoichiometric slabs in vacuum, at 0 K, with the film strained to the substrate. Indices are on the axes of each space group's standard setting. Each crystal was relaxed beforehand in r²SCAN+rVV10 in VASP. The learned potential PET-MAD ranked its faces and endings, and with D3 chose the arrangement, and but for magnetic metals and some other magnets set the film's thinning and inner displacements and each slab's far face, which DFT holds as they are. r²SCAN+rVV10 in our DFT code (PAW, 480 eV, dipole correction) relaxed up to 6 Å on each side of the interface, and the same atoms of each slab alone, for up to three pairs of endings. The values are those of the pair with the highest work of separation less the cost of its two cuts, which is the potential's less what the bare slabs gain in DFT.", "check_against_measurements": {"summary": "The works were compared with published values for 30 pairs. The 6 pairs of solid elements, whose values rest on estimated surface energies, were 0.27 J/m² off (root mean square), but the 24 of a metal on a carbide, nitride or boride, mostly measured as liquid drops and then raised by 28% (the median by which the solid metals' calculated surface energies exceed their liquids' measured surface tensions), were 1.3 J/m² too high on average, and their differences hardly beat predicting none (1.15 against 1.26 J/m²). The work functions of 41 faces, nearly all of elements, were 0.31 eV off, and 0.11 eV too low on average. Works between other compounds, and the distance, are unchecked. About a fifth of the library was added after this comparison: most of its magnets, ordered alloys and semimetals, every crystal of over 24 atoms, and those with Pr, Nd or a noble gas.", "properties": {"work of separation": {"bar": "missed, with an error in a change of 1.18 J/m², against a bar of 0.45 and 1.44 for predicting no change", "least_change_taken_as_resolved": "1.45 J/m²"}, "contact potential": {"bar": "missed, with an error in a change of 0.41 eV, against a bar of 0.30 and 0.82 for predicting no change", "least_change_taken_as_resolved": "0.45 eV"}}}, "warnings": ["Nothing tests how far the two crystals would react in time, or whether this interface could be grown. Other faces, endings or oxygen contents can give very different values."], "substrate": {"formula": "Ga", "space_group": "Cmce", "lattice_lengths_A": [4.465, 7.564, 4.483], "face": "(001)", "cells_in_the_ending": 1, "outer_planes_before_relaxing": "Ga, Ga at 0.8 Å, Ga at 2.2 Å, Ga at 3.0 Å", "bare_work_function_eV": 4.22}, "film": {"formula": "Ag3Sn", "space_group": "Pmmn", "lattice_lengths_A": [4.764, 6.022, 5.165], "face": "(100)", "cells_in_the_ending": 1, "outer_planes_before_relaxing": "Ag₃Sn, Ag₃Sn at 2.4 Å", "on_the_relaxed_bare_face": "each element's outermost atom lies at a depth of 0.0 Å for Sn and 0.1 Å for Ag", "note": "The lattice lengths are the unstrained crystal's, and the bare levels the strained film's.", "bare_work_function_eV": 4.59}, "fit": "4 cells of Ag₃Sn(100) on 7 of Ga(001), with [012] along [1-30], in 118.2 Å² and 164 atoms; the film is strained by −1.8% and −3.3% in the plane and +3.3% along its normal", "values": {"work_of_separation_J_per_m2": 1.26, "shortest_distance_across_A": 2.56, "contact_potential_eV": 0.37}, "standard_errors": {}, "definitions": {"work_of_separation_J_per_m2": "The energy to part the interface into two relaxed slabs, with the film still strained.", "shortest_distance_across_A": "The shortest distance between an atom of the substrate and one of the film.", "contact_potential_eV": "The film's work function less the substrate's, on the bare faces that join."}, "search": ["the learned potential PET-MAD, with D3's dispersion, relaxed 32 placings, and has a work of separation of 1.34 J/m² for this one", "Ga ends, before relaxing and in one cell of its face, in Ga, Ga at 0.8 Å, Ga at 2.2 Å, Ga at 3.0 Å", "Ag₃Sn ends, before relaxing and in one cell of its face, in Ag₃Sn, Ag₃Sn at 2.4 Å"], "other_endings": [], "bonding": "shortest distance across 2.56 Å (Ag–Ga, the film's atom first); contacts within 1.17 times their covalent radii and 0.7 Å of both atoms' shortest: Ag–Ga 19.5 per nm² at 2.56–3.12 Å, Sn–Ga 2.5 per nm² at 2.74–2.87 Å", "structure": {"cell_A": [[-10.905, 3.845, 0.0], [1.975, -11.535, 0.0], [0.0, 0.0, 38.4]], "symbols": "Ga Ga Ga Ga Ga Ga Ga Ga Ga Ga Ga Ga Ga Ga Ga Ga Ga Ga Ga Ga Ga Ga Ga Ga Ga Ga Ga Ga Ga Ga Ga Ga Ga Ga Ga Ga Ga Ga Ga Ga Ga Ga Ga Ga Ga Ga Ga Ga Ga Ga Ga Ga Ga Ga Ga Ga Ga Ga Ga Ga Ga Ga Ga Ga Ga Ga Ga Ga Ga Ga Ga Ga Ga Ga Ga Ga Ga Ga Ga Ga Ga Ga Ga Ga Ag Ag Ag Sn Ag Ag Ag Sn Ag Ag Ag Sn Ag Ag Ag Sn Ag Ag Ag Sn Ag Ag Ag Sn Ag Ag Ag Sn Ag Ag Ag Sn Ag Ag Ag Sn Ag Ag Ag Sn Ag Ag Ag Sn Ag Ag Ag Sn Ag Ag Ag Sn Ag Ag Ag Sn Ag Ag Ag Sn Ag Ag Ag Sn Ag Ag Ag Sn Ag Ag Ag Sn Ag Ag Ag Sn Ag Ag Ag Sn", "substrate_atoms": 84, "positions_from_the_learned_potential_A": [[-4.63, -5.81, 7.27], [-2.41, -6.99, 7.25], [-5.69, -4.32, 9.27], [-1.27, -6.96, 9.8], [-4.42, -5.17, 11.45], [-2.39, -6.37, 12.16], [-5.65, -4.44, 13.65], [-1.17, -7.11, 14.39], [-4.56, -5.15, 15.99], [-2.46, -6.3, 16.61], [-5.48, -4.39, 18.4], [-1.06, -6.98, 18.72], [-6.75, -1.97, 7.27], [-4.53, -3.14, 7.25], [-7.81, -0.48, 9.27], [-3.39, -3.12, 9.8], [-6.54, -1.32, 11.45], [-4.51, -2.52, 12.16], [-7.77, -0.6, 13.65], [-3.3, -3.26, 14.41], [-6.59, -1.24, 15.98], [-4.56, -2.51, 16.64], [-7.69, -0.79, 18.36], [-3.2, -3.16, 18.87], [-8.87, 1.88, 7.27], [-6.65, 0.7, 7.25], [-9.93, 3.37, 9.27], [-5.51, 0.73, 9.8], [-8.67, 2.52, 11.45], [-6.63, 1.32, 12.16], [-9.89, 3.25, 13.65], [-5.4, 0.61, 14.4], [-8.8, 2.52, 16.02], [-6.67, 1.4, 16.61], [-9.78, 3.32, 18.55], [-5.56, 0.7, 18.84], [-0.24, -5.81, 7.27], [-8.92, -3.14, 7.25], [-1.3, -4.32, 9.27], [-7.78, -3.12, 9.8], [-0.03, -5.17, 11.45], [-8.9, -2.52, 12.16], [-1.25, -4.44, 13.65], [-7.65, -3.21, 14.4], [-0.1, -5.17, 15.92], [-8.94, -2.49, 16.6], [-1.13, -4.42, 18.29], [-7.77, -3.53, 18.72], [-2.36, -1.97, 7.27], [-0.14, -3.14, 7.25], [-3.42, -0.48, 9.27], [-9.91, 0.73, 9.8], [-2.15, -1.32, 11.45], [-0.12, -2.52, 12.16], [-3.38, -0.6, 13.65], [-9.8, 0.61, 14.4], [-2.24, -1.29, 15.97], [-0.21, -2.53, 16.62], [-3.47, -0.6, 18.33], [-9.66, 0.67, 18.68], [-2.51, -9.66, 7.27], [-2.26, 0.7, 7.25], [-3.57, -8.17, 9.27], [0.85, -10.81, 9.8], [-2.3, -9.01, 11.45], [-0.27, -10.21, 12.16], [-3.52, -8.29, 13.65], [0.95, -10.94, 14.39], [-2.37, -8.95, 15.96], [-0.35, -10.22, 16.59], [-3.41, -8.24, 18.31], [0.83, -11.0, 18.8], [-9.02, -5.81, 7.27], [-6.8, -6.99, 7.25], [0.82, -8.17, 9.27], [-5.66, -6.96, 9.8], [-8.81, -5.17, 11.45], [-6.78, -6.37, 12.16], [0.87, -8.29, 13.65], [-5.57, -7.11, 14.4], [-8.85, -5.13, 15.89], [-6.88, -6.42, 16.6], [0.84, -8.4, 18.14], [-5.49, -6.97, 18.72], [-9.5, -4.3, 30.92], [1.88, -11.02, 30.89], [-6.78, -5.24, 30.9], [-7.27, -2.38, 31.15], [-5.13, -4.91, 28.48], [0.77, -9.72, 28.48], [-7.84, -3.91, 28.49], [-7.39, -6.8, 28.45], [-9.51, -4.29, 26.0], [1.88, -10.99, 26.0], [-6.8, -5.23, 26.0], [-7.28, -2.36, 26.0], [-5.15, -4.88, 23.54], [0.81, -9.67, 23.56], [-7.85, -3.93, 23.49], [-7.34, -6.78, 23.55], [-9.49, -4.29, 20.83], [-8.98, -7.14, 21.22], [-6.81, -5.25, 20.96], [-7.33, -2.24, 21.11], [-1.82, -4.3, 30.92], [-1.34, -7.17, 30.89], [-10.0, -1.4, 30.9], [-10.49, 1.46, 31.15], [-8.35, -1.06, 28.48], [-2.45, -5.87, 28.48], [-0.16, -3.91, 28.49], [0.3, -6.8, 28.45], [-1.82, -4.29, 26.0], [-1.34, -7.14, 26.0], [0.88, -5.23, 26.0], [0.4, -2.36, 26.0], [-8.4, -0.99, 23.46], [-2.41, -5.85, 23.62], [-0.18, -3.97, 23.53], [0.36, -6.79, 23.48], [-1.91, -4.29, 21.1], [-1.37, -7.18, 21.27], [0.66, -5.29, 20.52], [0.36, -2.4, 21.19], [-6.28, -8.15, 30.92], [-7.78, 0.52, 30.89], [-3.56, -9.09, 30.9], [-4.05, -6.22, 31.15], [-1.91, -8.75, 28.48], [-8.89, 1.82, 28.48], [-4.62, -7.75, 28.49], [-6.14, 0.89, 28.45], [-6.29, -8.14, 26.0], [-7.78, 0.55, 26.0], [-3.58, -9.07, 26.0], [-4.06, -6.21, 26.0], [-1.94, -8.74, 23.61], [-8.85, 1.83, 23.52], [-4.63, -7.79, 23.49], [-6.14, 0.9, 23.55], [-6.31, -8.16, 21.0], [-7.72, 0.59, 20.94], [-3.54, -9.1, 20.96], [-4.06, -6.18, 21.1], [-5.04, -0.46, 30.92], [-4.56, -3.33, 30.89], [-2.31, -1.4, 30.9], [-0.83, -10.07, 31.15], [-0.67, -1.06, 28.48], [-5.67, -2.03, 28.48], [-3.38, -0.06, 28.49], [-2.92, -2.95, 28.45], [-5.04, -0.45, 26.0], [-4.56, -3.3, 26.0], [-2.34, -1.39, 26.0], [-0.84, -10.05, 26.0], [-0.69, -1.02, 23.58], [-5.65, -2.01, 23.59], [-3.36, -0.09, 23.52], [-2.92, -2.93, 23.53], [-5.0, -0.47, 21.17], [-4.63, -3.28, 21.13], [-2.32, -1.39, 20.77], [-0.81, -10.04, 21.11]], "relaxed_positions_A": [[-4.63, -5.81, 7.27], [-2.41, -6.99, 7.25], [-5.69, -4.32, 9.27], [-1.27, -6.96, 9.8], [-4.42, -5.17, 11.45], [-2.39, -6.37, 12.16], [-5.65, -4.44, 13.65], [-1.17, -7.12, 14.42], [-4.53, -5.13, 15.94], [-2.46, -6.31, 16.65], [-5.46, -4.44, 18.39], [-0.99, -7.02, 18.76], [-6.75, -1.97, 7.27], [-4.53, -3.14, 7.25], [-7.81, -0.48, 9.27], [-3.39, -3.12, 9.8], [-6.54, -1.32, 11.45], [-4.51, -2.52, 12.16], [-7.77, -0.6, 13.65], [-3.3, -3.27, 14.42], [-6.58, -1.3, 15.94], [-4.54, -2.51, 16.69], [-7.64, -0.78, 18.33], [-3.18, -3.18, 18.92], [-8.87, 1.88, 7.27], [-6.65, 0.7, 7.25], [-9.93, 3.37, 9.27], [-5.51, 0.73, 9.8], [-8.67, 2.52, 11.45], [-6.63, 1.32, 12.16], [-9.89, 3.25, 13.65], [-5.41, 0.58, 14.41], [-8.76, 2.54, 16.0], [-6.67, 1.35, 16.64], [-9.74, 3.31, 18.51], [-5.53, 0.69, 18.89], [-0.24, -5.81, 7.27], [-8.92, -3.14, 7.25], [-1.3, -4.32, 9.27], [-7.78, -3.12, 9.8], [-0.03, -5.17, 11.45], [-8.9, -2.52, 12.16], [-1.25, -4.44, 13.65], [-7.67, -3.24, 14.41], [-0.1, -5.16, 15.92], [-8.95, -2.51, 16.62], [-1.15, -4.46, 18.27], [-7.72, -3.53, 18.76], [-2.36, -1.97, 7.27], [-0.14, -3.14, 7.25], [-3.42, -0.48, 9.27], [-9.91, 0.73, 9.8], [-2.15, -1.32, 11.45], [-0.12, -2.52, 12.16], [-3.38, -0.6, 13.65], [-9.8, 0.6, 14.43], [-2.24, -1.31, 15.97], [-0.17, -2.48, 16.69], [-3.47, -0.62, 18.34], [-9.68, 0.56, 18.76], [-2.51, -9.66, 7.27], [-2.26, 0.7, 7.25], [-3.57, -8.17, 9.27], [0.85, -10.81, 9.8], [-2.3, -9.01, 11.45], [-0.27, -10.21, 12.16], [-3.52, -8.29, 13.65], [0.94, -10.97, 14.41], [-2.37, -8.99, 15.92], [-0.35, -10.22, 16.64], [-3.38, -8.31, 18.25], [0.86, -11.04, 18.85], [-9.02, -5.81, 7.27], [-6.8, -6.99, 7.25], [0.82, -8.17, 9.27], [-5.66, -6.96, 9.8], [-8.81, -5.17, 11.45], [-6.78, -6.37, 12.16], [0.87, -8.29, 13.65], [-5.57, -7.13, 14.42], [-8.85, -5.19, 15.86], [-6.81, -6.34, 16.65], [0.91, -8.42, 18.1], [-5.44, -7.03, 18.79], [-9.53, -4.29, 30.96], [1.86, -11.0, 30.93], [-6.8, -5.23, 30.93], [-7.29, -2.36, 31.19], [-5.16, -4.89, 28.51], [0.75, -9.7, 28.52], [-7.87, -3.89, 28.52], [-7.41, -6.78, 28.49], [-9.53, -4.28, 26.03], [1.85, -10.97, 26.03], [-6.83, -5.21, 26.03], [-7.31, -2.34, 26.03], [-5.18, -4.87, 23.57], [0.79, -9.66, 23.6], [-7.89, -3.93, 23.55], [-7.38, -6.79, 23.62], [-9.51, -4.32, 20.8], [-9.02, -7.15, 21.29], [-6.84, -5.25, 21.11], [-7.34, -2.27, 21.16], [-1.84, -4.29, 30.96], [-1.36, -7.16, 30.93], [-10.02, -1.38, 30.93], [-10.51, 1.48, 31.19], [-8.38, -1.04, 28.51], [-2.47, -5.86, 28.52], [-0.18, -3.89, 28.52], [0.27, -6.78, 28.49], [-1.84, -4.28, 26.03], [-1.37, -7.13, 26.03], [0.86, -5.21, 26.03], [0.38, -2.34, 26.03], [-8.41, -1.0, 23.52], [-2.44, -5.85, 23.64], [-0.2, -3.96, 23.56], [0.32, -6.77, 23.55], [-1.9, -4.27, 21.14], [-1.39, -7.17, 21.29], [0.68, -5.31, 20.66], [0.33, -2.38, 21.22], [-6.31, -8.13, 30.96], [-7.8, 0.53, 30.93], [-3.58, -9.07, 30.93], [-4.07, -6.21, 31.19], [-1.94, -8.73, 28.51], [-8.91, 1.83, 28.52], [-4.65, -7.74, 28.52], [-6.17, 0.91, 28.49], [-6.31, -8.12, 26.03], [-7.81, 0.56, 26.03], [-3.61, -9.06, 26.03], [-4.09, -6.19, 26.03], [-1.96, -8.73, 23.62], [-8.87, 1.83, 23.52], [-4.64, -7.79, 23.52], [-6.16, 0.92, 23.61], [-6.36, -8.18, 21.0], [-7.77, 0.55, 21.02], [-3.58, -9.09, 20.97], [-4.08, -6.17, 21.16], [-5.06, -0.44, 30.96], [-4.58, -3.31, 30.93], [-2.34, -1.38, 30.93], [-0.85, -10.05, 31.19], [-0.69, -1.04, 28.51], [-5.69, -2.01, 28.52], [-3.4, -0.05, 28.52], [-2.95, -2.94, 28.49], [-5.06, -0.43, 26.03], [-4.59, -3.28, 26.03], [-2.36, -1.37, 26.03], [-0.87, -10.03, 26.03], [-0.72, -1.03, 23.63], [-5.68, -2.02, 23.61], [-3.37, -0.09, 23.54], [-2.95, -2.92, 23.6], [-5.05, -0.45, 21.23], [-4.64, -3.27, 21.15], [-2.35, -1.36, 20.81], [-0.84, -10.02, 21.18]], "largest_force_eV_per_A": 0.036}, "run_times": ["structure search with the learned potential PET-MAD and D3 (164 atoms): 233 s on 16 vCPUs (AMD EPYC).", "r²SCAN+rVV10 relaxation of a slab in our DFT code, 3 runs (80 to 164 atoms): 130 to 938 s each on 16 vCPUs (Intel Xeon).", "r²SCAN+rVV10 single point of a slab in our DFT code (164 atoms): 326 s on 60 vCPUs (AMD EPYC).", "r²SCAN+rVV10 single point of a slab in our DFT code, 2 runs (80 to 84 atoms): 151 to 206 s each on 16 vCPUs (Intel Xeon)."]}